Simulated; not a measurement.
{"formula": "C8H10FNO4", "space_group": "C2", "property": "refractive index and optical absorption", "method": {"name": "r²SCAN+rVV10 by independent particles, moved to HSE06's gap, without excitons, local fields, phonons or spin–orbit coupling", "program": "dft", "known_error": "In our tests on three crystals of molecules or rare-gas atoms the refractive index was 6 to 9% too high, partly because their relaxed cells are denser than the measured ones."}, "notes": ["The onsets rest on HSE06's gap, which is too narrow in such crystals, and leave out excitons, which lower a real edge and so take back much of that error, or reverse it. In our two tests, that gap lay 0.3 and 0.4 eV above the measured edge of absorption.", "Coordinates of k are in the reciprocal axes of the conventional cell.", "The remaining notes are on the crystal's structure and ground state.", "In a crystal of molecules, the gap in r²SCAN+rVV10 was typically 35 to 45% narrower than by G₀W₀ in our tests."], "values": {"refractive_index_at_long_wavelengths": 1.61, "electronic_permittivity": 2.59, "refractive_index_at_589_nm": 1.62, "refractive_index_at_589_nm_by_polarisation": {"at 32° from c": 1.58, "along b": 1.64, "at 38° from a": 1.65}, "birefringence_at_long_wavelengths": 0.066, "birefringence_at_589_nm": 0.068, "abbe_number": 60, "onset_of_direct_absorption_at_1_per_μm_eV": 6.28, "onset_above_band_gap_eV": 0.12, "onset_of_direct_absorption_at_10_per_μm_eV": 6.39, "direct_absorption_at_589_nm_per_μm": 0, "efficiency_of_an_ideal_solar_cell_0.5_μm_thick_by_direct_absorption_percent": 0.0}, "structure": {"cell": {"a": 19.746, "b": 5.695, "c": 7.283, "beta": 96.31}, "sites": [["C", "4c", 0.0085, 0, 0.2642], ["C", "4c", 0.0801, 0.9226, 0.2699], ["C", "4c", 0.089, 0.702, 0.1565], ["C", "4c", 0.0985, 0.6899, 0.362], ["C", "4c", 0.1574, 0.6722, 0.083], ["C", "4c", 0.1588, 0.4213, 0.0011], ["C", "4c", 0.1732, 0.6498, 0.4171], ["C", "4c", 0.2096, 0.7186, 0.2509], ["H", "4c", 0.0484, 0.2732, 0.7808], ["H", "4c", 0.0442, 0.6286, 0.0789], ["H", "4c", 0.0609, 0.6078, 0.4381], ["H", "4c", 0.118, 0.0605, 0.2714], ["H", "4c", 0.1237, 0.8362, 0.832], ["H", "4c", 0.1714, 1.0115, 0.9849], ["H", "4c", 0.1826, 0.4673, 0.4583], ["H", "4c", 0.2091, 0.8024, 0.8711], ["H", "4c", 0.221, 0.9062, 0.261], ["H", "4c", 0.2574, 0.6255, 0.2474], ["O", "4c", 0.0008, 0.2292, 0.2394], ["O", "4c", 0.0385, 0.863, 0.7243], ["O", "4c", 0.125, 0.3898, 0.8478], ["O", "4c", 0.1926, 0.2682, 0.0967], ["N", "4c", 0.1655, 0.8407, 0.9307], ["F", "4c", 0.1985, 0.7874, 0.5702]], "relaxed_in": "r²SCAN+rVV10", "starting_structure": "a measured one from the Crystallography Open Database"}, "ground_state": {"method": "r²SCAN+rVV10", "program": "dft", "energy_above_hull_meV_per_atom": 206, "magnetic_order": "none"}, "notes_on_the_results": {"notes": ["Every transition is moved up by 1.25 eV, which makes the least direct gap 6.28 eV, as in HSE06. The band gap in HSE06 is 6.16 eV, and without phonons nothing is absorbed between the two.", "The transition across r²SCAN+rVV10's least direct gap, at the zone-boundary point k = (0.5, 0.5, 0), is weak: its Kane energy 2|p|²/m is 0.23 eV, as a mean over polarisations. The first transition at that point whose mean Kane energy is 1 eV or more lies 1.43 eV higher.", "Some polarisation reaches 1 per μm at 6.28 eV, and at 6.60 eV all of them do, a spread of 0.32 eV. The first polarisation lies at 26° from a and the last at 28° from c, 86° apart.", "Up to 13 eV, the mean ε₂, smoothed by 0.1 eV, has peaks of 0.51 at 6.5 eV, 2.6 at 8.0 eV and 1.4 at 8.7 eV."]}, "run_times": {"this_property": ["HSE06 single point with band energies (48 atoms, 15 k-points, bands at 8 k-points): 35 s on 16 vCPUs (AMD EPYC).", "r²SCAN+rVV10 single point with independent-particle optics (48 atoms, 48 k-points, 24-point k-mesh for the optics, 184 bands, k·p interpolation between the k-points): 35 s on 16 vCPUs (AMD EPYC).", "r²SCAN+rVV10 single point with independent-particle optics (48 atoms, 48 k-points, 1 k-point for the optics, 74 empty bands): 30 s on 16 vCPUs (AMD EPYC).", "Together these used 27 vCPU-minutes."]}}